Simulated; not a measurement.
{"material": "amorphous Si₆₈Al₁₈P₁₄ oxide", "nominal_atomic_percent": {"Al": 6.04, "O": 66.44, "P": 4.7, "Si": 22.82}, "how_its_cells_were_made": "The learned potential PET-MAD-S 1.6 cooled 6 melts of about 100 atoms (starting temperature 4200 to 4500 K) at 92 to 99 K/ps, with its pressure corrected to DFT's, to 45% of their starting temperature, and then to 300 K in a few ps. VASP, in r²SCAN+rVV10 without spin, then relaxed each glass's atoms and volume at 0 K. Springs kept the hot anions from pairing. So fast a quench leaves more disorder than a real glass has, and the composition may really crystallise or unmix.", "cell": "Number 3 of 6. One cell's values scatter about the glass's.", "atoms_in_the_cell": {"Al": 5, "O": 66, "P": 5, "Si": 23}, "structure": {"method": "A learned potential's quench, last relaxed in r²SCAN+rVV10 by our DFT code.", "cubic_cell_side_angstrom": 11.429, "positions_angstrom": {"Al": [[10.63, 3.45, 8.78], [1.17, 6.93, 6.57], [0.42, 1.12, 6.6], [1.31, 3.21, 3.47], [10.04, 6.53, 1.89]], "O": [[2.81, 6.36, 6.74], [3.73, 7.89, 11.04], [1.0, 8.5, 7.2], [4.02, 1.65, 10.06], [10.97, 6.07, 0.55], [2.19, 4.05, 5.66], [3.4, 6.0, 4.2], [4.01, 5.2, 11.24], [1.71, 0.92, 5.34], [10.98, 7.23, 9.55], [5.94, 0.6, 11.41], [10.21, 0.2, 3.35], [10.45, 7.81, 2.99], [8.37, 0.66, 10.4], [3.94, 4.38, 2.3], [10.31, 1.06, 5.8], [7.79, 5.84, 6.65], [5.93, 11.24, 2.86], [8.38, 2.94, 11.39], [9.51, 2.84, 3.04], [7.36, 5.22, 10.86], [6.76, 3.54, 6.87], [6.98, 8.96, 3.5], [9.16, 3.84, 7.97], [5.36, 5.2, 8.29], [1.44, 4.78, 2.86], [5.98, 10.58, 5.28], [7.33, 8.42, 6.09], [0.44, 2.12, 2.49], [11.31, 4.62, 9.78], [6.87, 7.72, 11.17], [5.87, 5.98, 1.46], [6.07, 1.66, 4.61], [8.77, 7.63, 8.17], [2.83, 2.27, 3.62], [2.67, 9.71, 1.36], [11.4, 3.56, 4.81], [1.72, 6.29, 10.55], [10.09, 5.47, 3.59], [5.86, 3.46, 0.71], [6.4, 2.99, 9.67], [10.3, 2.11, 9.96], [10.37, 9.59, 8.3], [4.06, 10.43, 10.75], [5.17, 9.18, 1.46], [7.64, 9.87, 1.1], [8.52, 10.57, 4.98], [0.36, 2.81, 7.35], [8.39, 6.52, 1.53], [9.85, 1.25, 0.91], [0.78, 11.22, 7.6], [6.11, 0.69, 8.78], [0.69, 6.9, 4.88], [4.63, 2.8, 7.74], [3.37, 0.7, 1.11], [0.89, 11.42, 0.77], [6.97, 9.98, 9.98], [8.85, 3.89, 5.36], [10.96, 10.02, 5.61], [2.03, 11.33, 3.08], [9.63, 7.33, 5.58], [4.7, 4.53, 5.92], [2.77, 6.65, 1.62], [0.22, 5.4, 6.96], [9.22, 8.81, 10.57], [3.98, 0.18, 4.49]], "P": [[2.13, 11.17, 1.48], [5.38, 4.15, 7.28], [5.6, 0.32, 4.32], [9.28, 1.75, 11.01], [2.64, 0.88, 4.16]], "Si": [[0.12, 6.03, 10.49], [8.4, 7.32, 6.64], [3.3, 5.32, 5.66], [10.39, 1.55, 2.46], [9.87, 3.93, 4.16], [0.11, 9.82, 7.18], [4.31, 0.54, 11.19], [10.02, 11.17, 4.93], [2.85, 5.51, 2.76], [10.64, 7.01, 4.35], [3.94, 9.23, 0.41], [6.46, 9.79, 2.21], [7.27, 9.57, 4.98], [5.24, 2.05, 9.04], [6.84, 0.12, 10.11], [9.87, 8.32, 9.15], [3.02, 6.48, 0.0], [7.72, 9.07, 11.09], [7.16, 6.37, 0.57], [0.69, 4.06, 6.28], [4.91, 4.73, 1.08], [8.2, 4.29, 6.78], [6.97, 3.68, 10.98]]}}, "density": {"method": "The volume that VASP's r²SCAN+rVV10 gave after the learned potential's quench.", "known_error": "It was 4% from the measured density (root mean square) in 45 oxide glasses and dense films.", "g_per_cm3": 2.22}, "thermal_conductivity": {"method": "Calculated by the harmonic theory of Allen and Feldman, in r²SCAN+rVV10 without spin, by our plane-wave PAW DFT code. That relaxed the cell's atoms again at its volume, to 0.003 eV/Å, and found its force constants by perturbation theory, at 500 eV and Γ. They were interpolated to 4×4×4 wavevectors, with the long-ranged forces of the Born charges. A mode's diffusivity sums its couplings to the others by the heat flux, and we gave that sum's delta function a Gaussian's standard deviation of 1.6 meV, which is four spacings of the lower half of the modes. The modes have Bose–Einstein statistics, and the structure is frozen at every temperature. Anharmonicity, the long free paths of sound waves, any electrons' heat and a film's interfaces are left out.", "known_error": "It usually reads low, and it failed its check on films. For about 55 bulk oxide glasses at room temperature, it gave a median 0.8 of the measured value, and 0.65 to 1.1 for eight in ten. About a quarter of those were measured as diffusivities, which we multiplied by our own heat capacities. For 19 oxide and nitride films the median was 0.8 too, but that range was 0.5 to 1.6, and it predicted the changes between one laboratory's films no better than assuming none. In–Zn and In–Ga–Zn oxides read 0.45 to 0.75, and no oxide of Hf or Zr could be checked. Other temperatures are nearly unchecked, and the cold values can be much lower still, as Si₃N₄'s was at 100 K.", "at_300_k_w_per_m_k": 0.728, "along_x_y_and_z_at_300_k_w_per_m_k": [0.787, 0.718, 0.679], "by_temperature_w_per_m_k": {"100 K": 0.377, "150 K": 0.511, "200 K": 0.605, "250 K": 0.675, "300 K": 0.728, "400 K": 0.803, "500 K": 0.85, "600 K": 0.882}}, "dielectric_response": {"method": "Perturbation theory in r²SCAN+rVV10 by our DFT code, on a shifted 2×2×2 mesh, with the ions' part from the harmonic modes at Γ. One soft mode can dominate that part in a cell.", "known_error": "These weren't themselves checked against measurements. In 356 oxide cells both constants were a median 2% above those of a method in VASP, whose static constant erred by about 25% against measured oxides. That one was 1.6 to 1.8 times too high for five of nine films with much La or Zr, and only 0.4 to 0.6 of the four highest measured constants, those of Nb₂O₅, SrTa₂O₆, LaLuO₃ and a bismuth borate.", "electronic_dielectric_constant": 2.14, "static_dielectric_constant": 4.09, "mean_born_charges_e": {"Al": 2.65, "O": -1.55, "P": 3.45, "Si": 3.11}}, "run_times": ["r²SCAN+rVV10 relaxation, perturbation theory with a field and Allen–Feldman sums in our DFT code (99 atoms): 634 s on 16 vCPUs (AMD EPYC)."]}